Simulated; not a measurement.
{"formula": "CaBiO2Cl", "space_group": "P2_1/m", "property": "band gap under pressure", "method": {"name": "r²SCAN, from cells of slightly less and more volume with the shape and atoms relaxed, at 0 K", "program": "dft", "known_error": "In our tests of r²SCAN on nine mostly stiff crystals without moments, the gap's dE/d ln V was on average 1.0 eV from the measured one and its dE/dP 7 meV per GPa, though a soft crystal's error per GPa can be many times that."}, "notes": ["The slopes leave out spin–orbit coupling, which can change them.", "The remaining notes are on the crystal's structure and ground state.", "With spin–orbit coupling a gap in r²SCAN is usually too narrow, so it needn't be nearer the real one than the gap without."], "values": {"gap_slope_with_pressure_meV_per_GPa": -32.0, "gap_slope_with_log_volume_eV": 1.47, "least_direct_gap_slope_with_log_volume_eV": -1.24, "hydrostatic_bulk_modulus_GPa": 46.0}, "structure": {"cell": {"a": 6.432, "b": 4.106, "c": 7.758, "beta": 104.89}, "sites": [["Ca", "2e", 0.1727, 0.25, 0.4219], ["Bi", "2e", 0.1769, 0.25, 0.9076], ["O", "2e", 0.9725, 0.25, 0.098], ["O", "2e", 0.9906, 0.25, 0.6454], ["Cl", "2e", 0.5593, 0.25, 0.3187]], "relaxed_in": "r²SCAN", "starting_structure": "a calculated one from the Materials Project"}, "ground_state": {"method": "r²SCAN", "program": "dft", "energy_above_hull_meV_per_atom": 0, "band_gap_eV": 4.0, "band_gap_with_spin_orbit_eV": 3.73, "magnetic_order": "none"}, "notes_on_the_results": {"notes": ["With 2% less and more volume (steps of 0.02 in ln V), and the shape and atoms relaxed, the pressure changes by +0.96 and −0.88 GPa, which is a bulk modulus of 46.0 GPa. Each 1% of volume changes a by 0.60%, b by 0.14% and c by 0.22%, and the angles too.", "The r²SCAN gap changes by −32 meV when squeezed and by +27 meV when stretched, so dE/d ln V is 1.47 eV and dE/dP is −32.0 meV per GPa.", "The least direct gap changes by +25 meV when squeezed and by −25 meV when stretched, so its dE/d ln V is −1.24 eV and its dE/dP is 26.9 meV per GPa.", "The remaining notes are on the crystal's structure and ground state.", "Without spin–orbit coupling, a wide gap in r²SCAN of an oxide of Bi is typically within about 10% of the measured edge of absorption."]}, "run_times": {"this_property": ["r²SCAN relaxation in a fixed cell, 7 runs (10 atoms, 200 k-points): from 13 s (4 steps) to 20 s (5 steps) on 16 vCPUs (AMD EPYC), summing to 2.0 min.", "r²SCAN single point with band energies, 3 runs (10 atoms, 50 k-points, bands at 59 k-points): 18 s each on 4 vCPUs (AMD EPYC), summing to 54 s.", "Together these used 35 vCPU-minutes."]}}